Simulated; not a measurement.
{"formula": "Cs2CuCl4", "space_group": "Pnma", "property": "relaxed structure and ground state", "method": {"name": "PBEsol", "program": "dft", "in_general": "The crystal is relaxed with density functional theory in a plane-wave PAW code, using PBEsol, a GGA functional, with spin. DFT starts from a learned potential's guess (PET-MAD or PET-OMat) where that lies near the starting structure, and from the starting structure too where the guess goes far. A few collinear magnetic orders are tried wherever a moment survives, and the relaxation keeps the starting symmetry unless such an order lowers it. All this is at 0 K, for perfectly ordered crystals, without zero-point energy, spin–orbit coupling, a Hubbard U or long-range dispersion forces."}, "values": {"volume_Å3_per_atom": 31.74, "density_g_per_cm3": 3.52, "formation_energy_eV_per_atom": -1.434, "band_gap_eV": 0.5, "least_direct_gap_eV": 0.51, "magnetic_order": "antiferromagnetic", "net_spin_moment_μB_per_formula_unit": 0.0, "largest_atomic_spin_moment_μB": 0.48}, "structure": {"cell": {"a": 9.739, "b": 7.528, "c": 12.121}, "sites": [["Cs", "4c", 0.0138, 0.25, 0.1717], ["Cs", "4c", 0.1337, 0.25, 0.603], ["Cu", "4c", 0.2303, 0.25, 0.9165], ["Cl", "4c", 0.0063, 0.25, 0.8753], ["Cl", "4c", 0.3506, 0.25, 0.0736], ["Cl", "8d", 0.2142, 0.0191, 0.359]], "relaxed_in": "PBEsol", "starting_structure": "a measured one from the Crystallography Open Database", "before_relaxation": {"space_group": "Pnma", "cell": {"a": 9.76, "b": 7.609, "c": 12.397}, "sites": [["Cs", "4c", 0.0056, 0.25, 0.1748], ["Cs", "4c", 0.134, 0.25, 0.6032], ["Cu", "4c", 0.2305, 0.25, 0.9181], ["Cl", "4c", 0.0054, 0.25, 0.8812], ["Cl", "4c", 0.343, 0.25, 0.0751], ["Cl", "8d", 0.2063, 0.0112, 0.3556]]}}, "measured": ["Measured at an unlisted temperature: a = 9.760 Å, b = 7.609 Å and c = 12.397 Å (McGinnety, Journal of the American Chemical Society 94, 8406, 1972; COD 4124510). The relaxed volume is 3.5% smaller. In the measured cell, the relaxed fractional coordinates put every atom within 0.11 Å of its measured place."], "notes_on_the_results": {"notes": ["Relaxed Cs₂CuCl₄: space group Pnma, 28 atoms in the primitive cell, 31.74 Å³ per atom, 3.52 g/cm³", "Neighbours: Cs1 has 9 Cl at 3.42 to 3.81 Å and 1 Cu at 3.74 Å. Cs2 has 11 Cl at 3.49 to 3.99 Å and 2 Cu at 3.91 and 3.94 Å. Cu has 4 Cl (2 at 2.21 and 2 at 2.24 Å) [CuCl₄, with angles of 98, 100, 133 and 134°]. Cl1 has 1 Cu at 2.24 Å and 5 Cs at 3.53 to 3.81 Å. Cl2 has 1 Cu at 2.24 Å and 5 Cs (1 at 3.47, 2 at 3.49 and 2 at 3.78 Å). Cl3 has 1 Cu at 2.21 Å and 5 Cs (3 at 3.42 to 3.52 and 2 at 3.97 to 3.99 Å).", "DFT ends in this structure both from the starting structure and from a learned potential's guess.", "Formation energy: −1.434 eV per atom, from bcc Cs (space group Im-3m), fcc Cu (space group Fm-3m) and Cl₂ molecules.", "Magnetism: antiferromagnetic, with no net moment. Spins are opposed in half of the Cu–Cu pairs at 6.20 Å and in all at 6.33 Å. The spins form (210) layers 1.7 to 2.4 Å apart, two up and two down. The moments within atomic spheres, whose radii are about 0.4 of each atom's shortest bond and so grow with it, are Cu ±0.48, Cl1 ±0.08, Cl2 ±0.08, Cl3 ±0.08 μB. With these spins parallel, the net moment is 1.00 μB per formula unit, which counts the spin outside the spheres too.", "This is the lowest state found from ten collinear starts. On the structure relaxed from parallel spins, rougher runs with fewer k-points give the states these energies in meV per Cu, by the share of Cu–Cu pairs that are opposed: this order (half at 6.20 Å and all at 6.33 Å), −3.0; half at 6.20 Å and half at 6.33 Å, −2.9; half at 6.20 Å and none at 6.33 Å, −2.8; all at 6.20 Å and none at 6.33 Å, −1.3; parallel, 0. With the full k-points, and relaxed only where that promised a gain, this state lies 2.8 meV per Cu below parallel spins. Relaxing this order promised next to no gain, so its structure is the one to which the parallel start relaxed. The list leaves out further states, from −1.1 up.", "Band gap (PBEsol): 0.50 eV, indirect. The least direct gap is 0.51 eV. That is in the zone of the magnetic cell, which is twice as large as the crystal's primitive cell and folds its bands."]}, "run_times": {"this_calculation": ["The learned potential PET-MAD, first guess at the structure, which DFT may not use (28 atoms): 10 s on 4 vCPUs (AMD EPYC).", "PBEsol single point, 7 runs (28 atoms): from 14 s (18 k-points, light settings) to 46 s (12 k-points, spin-polarised) on 4 vCPUs (AMD EPYC), summing to 4.2 min.", "PBEsol single point, 12 runs (spin-polarised): from 12 s (28 atoms, 18 k-points, light settings) to 46 s (28 atoms, 48 k-points) on 16 vCPUs, summing to 4.1 min.", "PBEsol relaxation, 2 runs (28 atoms, spin-polarised): 17 s (12 k-points, 6 steps) and 2.1 min (54 k-points, 7 steps) on 16 vCPUs (AMD EPYC).", "PBEsol single point with band energies, 2 runs (56 atoms, 24 k-points, spin-polarised): 82 s (bands at 32 k-points) and 5.2 min (bands at 60 k-points) on 16 vCPUs.", "Together these used 3.8 vCPU-hours."]}}